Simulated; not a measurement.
{"step": "Mo((CH3)3CN)2(N(CH3)2)2(NH2)* + H* → Mo((CH3)3CN)2(N(CH3)2)(NH2)* + HN(CH3)2*", "face": "β-Mo₂N(001)", "about": "Part of a network of reactions for the thermal atomic layer deposition of Mo2N on itself. The slab was cut from the crystal at rev-vdW-DF2's lattice (a = 4.244, c = 7.987 Å), and is 10.3 Å thick, with its lowest 67% of atoms held and Mo and N outermost. In rev-vdW-DF2 it had the lowest surface energy of 12 endings with the film's own formula, of 8 low-index faces that aren't polar, each in its smallest cell. In rev-vdW-DF2's tests of this slab with Cl, CO and an adatom, a finer k-mesh than the energies' moved an energy of adsorption by up to 0.03 eV (1.3%), a wider cell (where the site was the same) by 0.01 eV (0.4%), and more held layers by 0.01 eV (0.6%), where the percentages are of those energies' mean size. In rev-vdW-DF2 3.5% of the bulk crystal's phonon modes are imaginary, down to 125i cm⁻¹, so it may distort, though this slab didn't. By that functional's static energies this ending would take up more N wherever the film is stable, so a lone fragment here binds to a face that would probably be partly covered. Vibrations are taken on a rigid slab, so by the reduced mass the stretch of a bond to one of its N, other than H's, can be a quarter or more too low. The film is taken to be this form of the crystal, though it may grow in another, or be amorphous.", "method": "Plane-wave PAW DFT in our DFT code. rev-vdW-DF2 made the structures and vibrations, from starts that learned potentials proposed, and r²SCAN+rVV10, optB88-vdW and RPBE are single points on those structures. optB88-vdW is close kin to rev-vdW-DF2, so their agreement shows little, and RPBE has no dispersion, so it binds large fragments too weakly. A star marks what is adsorbed. Each fragment is alone in its cell on a clean face, where a film that grows is crowded and rough. Energies are electronic, with no zero-point energy unless they say so. The slab is Mo108N54, with its lowest 108 atoms held, in a cell of 1.62 nm² by 30 Å, with a dipole correction. Its k-mesh is 2×2 shifted for structures and 2×2 shifted for energies, which are extrapolated from a Gaussian smearing of 0.2 eV. Each energy had a search for lower electronic states. rev-vdW-DF2's also tested for a magnet, and the other methods have spin only where it found one. Wavenumbers are with the slab held still, so by the reduced mass the stretch of a bond to one of its atoms is too low, by up to about half where that atom is much the lighter. Reactants and products are each at their lowest found, and apart, from runs that aren't among those timed here. Atoms count as bonded within 1.22 times the sum of their covalent radii plus 0.1 Å, and hollows of different stacking aren't told apart.", "search": "The learned potential PET-MAD began 18 scans and 40 guesses with the bonds half made, and refined the lowest, which it also tried at 24 other places. Another learned potential climbed from 32 copies of the lowest tops. DFT tried 3 of the lowest paths, and a lower one may exist. Moves between sites and conformers are taken to be faster than the step. One calculator jumped between all these structures, which is the likely cause of any warning on its trajectory's energy.", "known_errors": ["Against 15 barriers of small molecules on Ru, Rh, Ir and NiAl, derived from measurements (three are those of functionals that match molecular beams, one of them RPBE), the mean absolute error was 0.41 eV (46% of the mean size) in rev-vdW-DF2, 0.50 (55%) in r²SCAN+rVV10, 0.35 (39%) in optB88-vdW and 0.16 (18%) in RPBE. On average rev-vdW-DF2 put the 7 from the gas 0.56 eV (77%) too low, the 5 splittings on the surface 0.29 eV (31%) too low and the 3 recombinations 0.28 eV (22%) too high. In rev-vdW-DF2, 29 differences between them of over 0.2 eV (0.87 on average) were 58% off, and 86% had the right sign. So rev-vdW-DF2 missed our pass mark (0.2 eV and 25%, with differences under 50% off and 85% right in sign). RPBE met it. Trends between faces are barely tested. No measured case had a halogen, a precursor or a large ligand, or was on Mo or a silicide.", "In all 26 whole reactions that were checked against tabulated enthalpies (of metal halides, carbonyls and RuO₄), all four methods put the way from the gaseous precursor to the film too far uphill, by a mean 1.6 to 1.9 eV a molecule (47% to 57% of the mean size). Their spread doesn't show this error, and how it's shared among the steps is unknown.", "A random 162 steps were searched again on PET-MAD alone, about three times as hard and from another seed. In rev-vdW-DF2 its top was over 0.1 eV lower (about 14% of a typical barrier) in 24, and that much higher in 11. Only 10 of the lower ones were converged saddles that lead to the products, and those were at most 0.5 eV lower.", "As a test of the program alone, VASP made r²SCAN+rVV10 single points on the same structures for 1099 steps of smaller fragments without spin. Its barriers differed from our DFT code's by a mean 0.004 eV (0.6% of their mean size), and by at most 0.03."], "outcome": "The top is a saddle that was converged on DFT's forces, with a negative curvature along its mode. DFT relaxations from its two sides gave the structures before and after it. Those could stop at 0.05 eV/Å, so either may be a shelf and no true minimum.", "top_above_the_reactants_eV": {"rev-vdW-DF2": 1.23, "r²SCAN+rVV10": 1.37, "optB88-vdW": 1.23, "RPBE": 1.04, "range": "0.33 eV, 27% of their mean size (0.14 eV without RPBE)"}, "reaction_energy_eV": {"rev-vdW-DF2": -1.82, "r²SCAN+rVV10": -1.8, "optB88-vdW": -1.87, "RPBE": -2.26, "range": "0.46 eV, 24% of their mean size (0.07 eV without RPBE)", "signs": "agree"}, "rates": {"about": "By transition-state theory, at kT/h over the highest in free energy of the top and the two sides, with no tunnelling, diffusion or count of equivalent paths. Where two fragments meet, a constant is per site, and is to be multiplied by both coverages. The adsorbate's atoms vibrate harmonically on a rigid slab, with imaginary modes and those under 50 cm⁻¹ raised to that, which understates the entropy of what is loosely bound.", "°C": [200, 300, 400], "forward": {"rev-vdW-DF2_zero_point_change_to_the_top_eV": -0.01, "rev-vdW-DF2_prefactor_over_the_top_at_300_°C_per_s": "2.2e+13", "log10_rate_constant_per_s": {"rev-vdW-DF2": [0.2, 2.6, 4.2], "r²SCAN+rVV10": [-1.2, 1.4, 3.2], "optB88-vdW": [0.3, 2.6, 4.3], "RPBE": [2.3, 4.2, 5.7], "range": [3.5, 2.8, 2.5], "range_without_RPBE": [1.5, 1.2, 1.1]}}, "backward": {"rev-vdW-DF2_zero_point_change_to_the_top_eV": -0.25, "rev-vdW-DF2_prefactor_over_the_top_at_300_°C_per_s": "1.0e+12", "log10_rate_constant_per_s": {"rev-vdW-DF2": [-17.9, -12.6, -8.9], "r²SCAN+rVV10": [-19.1, -13.7, -9.8], "optB88-vdW": [-18.4, -13.1, -9.3], "RPBE": [-20.6, -14.8, -10.8], "range": [2.7, 2.2, 1.9], "range_without_RPBE": [1.2, 1.1, 0.9]}}}, "in_rev-vdW-DF2": {"apart": {"Mo((CH3)3CN)2(N(CH3)2)2(NH2)*": "Mo to 4 Mo; H to 1 Mo (×3); N to 1 Mo (×4); C to 1 Mo", "H*": "H to 4 Mo", "Mo((CH3)3CN)2(N(CH3)2)(NH2)*": "Mo to 4 Mo; N to 1 Mo (×4)", "HN(CH3)2*": "N to 1 Mo"}, "along_the_path": {"before": {"eV_against_the_top_on_the_structures_mesh": -1.13, "parting_Mo1–N43_Å": 2.45, "forming_N43–H51_Å": 2.75, "bonded": "Mo to 4 Mo; H to 1 Mo (×2); N to 1 Mo (×4); C to 1 Mo; H to 4 Mo"}, "top": {"eV_against_the_top_on_the_structures_mesh": 0.0, "parting_Mo1–N43_Å": 3.53, "forming_N43–H51_Å": 1.45, "bonded": "Mo to 4 Mo; N to 1 Mo (×4); C to 1 Mo; H to 1 Mo (×3)"}, "after": {"eV_against_the_top_on_the_structures_mesh": -0.46, "parting_Mo1–N43_Å": 3.62, "forming_N43–H51_Å": 1.05, "bonded": "Mo to 4 Mo; N to 1 Mo (×4); C to 1 Mo; H to 1 Mo"}}, "at_the_top": {"bonds_to_the_slab_Å": {"Mo1–Mo(s)": [2.8, 2.81, 3.08, 3.11], "N15–Mo(s)": [2.03], "C25–Mo(s)": [2.65], "H26–Mo(s)": [2.11], "N29–Mo(s)": [2.07], "H42–Mo(s)": [2.14], "N43–Mo(s)": [2.21], "N48–Mo(s)": [2.11], "H51–Mo(s)": [2.1]}, "own_bonds_Å": {"C2–C6": 1.54, "C6–C7": 1.54, "C6–C11": 1.54, "Mo1–N15": 1.92, "C6–N15": 1.47, "C16–C20": 1.54, "C20–C21": 1.54, "C20–C25": 1.54, "Mo1–N29": 1.97, "C20–N29": 1.48, "Mo1–N34": 2.08, "C30–N34": 1.45, "N34–C35": 1.46, "C39–N43": 1.45, "N43–C44": 1.46, "Mo1–N48": 2.21}, "bader_charge_e": -1.51, "bader_charges_e": {"Mo1": 1.55, "C2": -0.02, "C6": 0.37, "C7": 0.01, "C11": 0.02, "N15": -1.1, "C16": 0.02, "C20": 0.37, "C21": 0.02, "C25": -0.07, "N29": -1.11, "C30": 0.34, "N34": -1.04, "C35": 0.33, "C39": 0.32, "N43": -1.03, "C44": 0.32, "N48": -1.15}, "work_function_eV": {"clean": 4.16, "with_it": 3.24}, "d_band_centre_of_the_bonded_atoms_when_clean_eV": -0.32, "largest_move_of_a_slab_atom_Å": 0.29, "wavenumbers_cm-1": "1247i 62 78 79 91 106 116 122 124 144 150 157 160 169 183 192 195 199 204 213 225 235 242 246 251 258 260 272 278 286 296 300 316 318 324 327 361 378 388 401 405 405 428 436 479 502 510 511 514 528 539 555 578 619 748 754 771 774 779 863 864 872 882 887 918 925 930 942 953 961 967 972 1010 1010 1015 1034 1050 1061 1075 1106 1114 1124 1137 1151 1169 1172 1179 1187 1189 1200 1265 1275 1303 1312 1340 1351 1357 1374 1379 1385 1391 1394 1397 1402 1409 1414 1416 1423 1427 1430 1437 1438 1440 1447 1452 1455 1462 1466 1470 1486 1516 2556 2681 2730 2809 2821 2835 2839 2849 2871 2877 2916 2917 2936 2952 2955 2959 2962 2965 2990 3000 3000 3020 3026 3030 3031 3037 3057 3064 3100 3133 3325 3417", "structure_Å": "Mo1 0.00 0.00 1.95; C2 -1.56 3.86 2.51; H3 -2.46 3.25 2.36; H4 -1.77 4.61 3.29; H5 -1.32 4.46 1.59; C6 -0.34 3.00 2.86; C7 0.93 3.88 2.83; H8 1.83 3.29 3.04; H9 1.02 4.34 1.83; H10 0.86 4.70 3.56; C11 -0.56 2.48 4.29; H12 -1.56 2.03 4.38; H13 0.18 1.72 4.57; H14 -0.51 3.31 5.01; N15 -0.20 1.90 1.89; C16 3.97 -1.12 3.06; H17 4.29 -1.48 2.07; H18 3.42 -1.92 3.56; H19 4.88 -0.91 3.64; C20 3.12 0.16 2.89; C21 2.71 0.70 4.28; H22 3.60 0.79 4.91; H23 2.27 1.70 4.18; H24 1.99 0.06 4.79; C25 4.04 1.25 2.32; H26 4.61 0.79 1.48; H27 3.45 2.15 2.03; H28 4.79 1.58 3.05; N29 1.97 -0.10 2.00; C30 0.58 -1.71 4.57; H31 1.52 -1.87 4.04; H32 0.10 -2.70 4.74; H33 0.80 -1.30 5.58; N34 -0.31 -0.83 3.83; C35 -1.49 -0.66 4.67; H36 -1.97 -1.63 4.91; H37 -1.21 -0.20 5.64; H38 -2.24 -0.01 4.21; C39 1.16 -3.84 2.30; H40 1.85 -2.99 2.35; H41 1.05 -4.29 3.30; H42 1.68 -4.68 1.72; N43 -0.12 -3.52 1.69; C44 -1.26 -3.68 2.59; H45 -1.13 -4.56 3.25; H46 -2.19 -3.85 2.01; H47 -1.44 -2.78 3.20; N48 -2.21 -0.13 1.87; H49 -2.73 0.68 2.21; H50 -2.65 -0.97 2.27; H51 -0.32 -4.67 0.83; Mo(s) 1.94 -0.18 -0.07; Mo(s) -2.16 -0.19 -0.24; Mo(s) -0.14 -2.30 -0.15; Mo(s) -0.13 1.88 -0.14; Mo(s) 4.17 1.91 -0.25; Mo(s) 2.03 -4.43 -0.37; Mo(s) -0.12 -6.44 -0.28"}}, "notes": ["Whatever has over nine atoms other than H is in a wider cell than the rest. Each energy is taken against its own cell's clean slab."], "run_times": ["a search for a fragment's poses with the learned potential PET-MAD (212 atoms): 2,490 s on 16 vCPUs (Intel Xeon).", "a search for a step's saddles with the learned potential PET-MAD (213 atoms): 5,448 s on 16 vCPUs (Intel Xeon).", "rev-vdW-DF2 search for a saddle and its ends in our DFT code, with the learned potential PET-MAD choosing the steps, 2 runs (213 atoms): 3,051 to 6,914 s each on 16 vCPUs (AMD EPYC, Intel Xeon).", "rev-vdW-DF2 relaxation of a slab in our DFT code (162 atoms): 446 s on 16 vCPUs (Intel Xeon).", "rev-vdW-DF2 single point on a slab in our DFT code, with a search for lower electronic states, 3 runs (162 to 213 atoms): 199 to 1,426 s each on 16 vCPUs (AMD EPYC, Intel Xeon).", "r²SCAN+rVV10 single point on a slab in our DFT code, with a search for lower electronic states, 2 runs (162 to 213 atoms): 410 to 519 s each on 16 vCPUs (AMD EPYC, Intel Xeon).", "optB88-vdW single point on a slab in our DFT code, with a search for lower electronic states, 2 runs (162 to 213 atoms): 121 to 365 s each on 16 vCPUs (AMD EPYC, Intel Xeon).", "RPBE single point on a slab in our DFT code, with a search for lower electronic states, 2 runs (162 to 213 atoms): 101 to 200 s each on 16 vCPUs (Intel Xeon).", "searches for saddles and their ends with a learned potential, and not DFT (213 atoms): 32 s on one shared H100.", "rev-vdW-DF2 force constants of an adsorbate by finite differences in our DFT code, 9 runs (213 atoms): 1,996 to 5,967 s each on 16 vCPUs (AMD EPYC, Intel Xeon)."]}